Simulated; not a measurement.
{"material": "amorphous Ca₀.₉Mg₀.₁O₁ on 4H-SiC", "family": "amorphous insulators on GaN and silicon carbide", "design": {"channel": "4H-SiC", "host": "Ca", "guest": "Mg", "share": 0.1, "nitrogen": 0}, "what": "one periodic stack of amorphous Ca₀.₉Mg₀.₁O₁ and 4H-SiC(0001), with two interfaces", "formula": "Ca48Mg5C120H24O65Si120", "method": "Quenched from the melt with the learned potential PET-MAD, and partly relaxed in r²SCAN with the channel's inner planes held. The barriers use this stack's line-up, HSE06 edges for the channel, and dielectric-dependent PBE0 edges for the vibrating glass. The channel is two mirrored halves, whose backs are capped with hydrogen and face each other across a gap.", "check_against_measurements": {"summary": "Barriers for holes were compared with 18 photoemission values from three groups, mostly of simple oxides on GaN. A change of insulator within one group's values was 0.63 eV off, against 1.03 eV for predicting no change, but among the metal oxides alone it was hardly better than predicting no change. Barriers for electrons failed the same check (1.6 eV off, no better than no change), and oxynitrides, the interface's own dipole and the other properties are unchecked.", "properties": {"barrier for holes": {"bar": "missed, with an error in a change of 0.63 eV, where 0.5 was allowed and predicting no change gives 1.03", "least_change_taken_as_resolved": "0.65 eV"}}, "failed": {"barrier for electrons": "an error in a change of 1.63 eV, against a bar of 0.50 and 1.60 for predicting no change"}}, "known_limit": "Against 12 measured cases on GaN and SiC, ten of this method's conduction edges were within about 0.8 eV, as often high as low. MgO's was about 3 eV too low, and that of an oxide of Al and Ti 1.5 eV too high. So a change in the barrier for electrons between insulators was no better than predicting none.", "caveats": ["By our own rule, a cell is partly crystallised if its cations' strongest Bragg peak is over half a perfect crystal's. Glassy ones have 0.15 to 0.4 of it, and some lie between.", "The hybrid's gaps of these glasses can miss those of real films by about 2 eV either way. Silica's is 9.9 eV against a measured 8.9 (Afanas'ev and Stesmans, 2000), and MgO's barriers on GaN are 2.3 eV for holes and 0.1 for electrons, against a measured 1.2 and 2.8 (Supardan and colleagues, 2019)."], "quench_ps": 13.8, "partly_crystallised": false, "strongest_bragg_peak_of_the_cations": 0.436, "barriers_ev": {"electrons": null, "holes": null}, "r2scan_gap_at_one_k_point_ev": 0.013, "largest_force_left_ev_angstrom": 0.044, "structure_from_learned_potential": {"lattice_angstrom": [[9.228, 5.328, 0.0], [-9.228, 5.328, 0.0], [0.0, 0.0, 62.672]], "sites_fractional": [["Si", 0.9975, 0.4943, 0.4378], ["Si", 0.171, 0.8385, 0.4381], ["Si", 0.999, 0.0025, 0.4367], ["Si", 0.1763, 0.335, 0.4379], ["Si", 0.3278, 0.6701, 0.4381], ["Si", 0.3327, 0.1619, 0.4384], ["Si", 0.5018, 0.5062, 0.4378], ["Si", 0.6662, 0.8318, 0.4382], ["Si", 0.5102, 0.0069, 0.438], ["Si", 0.6668, 0.3444, 0.438], ["Si", 0.847, 0.6739, 0.4376], ["Si", 0.8382, 0.1676, 0.4381], ["C", 0.1619, 0.6668, 0.4274], ["C", 0.3395, 0.0012, 0.4273], ["C", 0.1693, 0.1665, 0.427], ["C", 0.3359, 0.506, 0.4272], ["C", 0.5009, 0.8346, 0.4277], ["C", 0.4966, 0.3348, 0.4276], ["C", 0.6729, 0.6689, 0.4276], ["C", 0.8306, 0.9995, 0.4269], ["C", 0.6737, 0.176, 0.4278], ["C", 0.836, 0.5025, 0.4269], ["C", 0.0067, 0.8401, 0.4266], ["C", 0.0052, 0.332, 0.4275], ["Si", 0.1655, 0.6667, 0.3976], ["Si", 0.3343, 0.0001, 0.3975], ["Si", 0.1674, 0.1667, 0.3974], ["Si", 0.3336, 0.5012, 0.3975], ["Si", 0.5, 0.8334, 0.3977], ["Si", 0.499, 0.3333, 0.3976], ["Si", 0.6678, 0.6671, 0.3976], ["Si", 0.8323, 0.9998, 0.3973], ["Si", 0.6681, 0.1687, 0.3977], ["Si", 0.8337, 0.5002, 0.3973], ["Si", 0.0013, 0.8344, 0.3972], ["Si", 0.0009, 0.3329, 0.3976], ["C", 0.1667, 0.5, 0.3871], ["C", 0.3333, 0.8333, 0.3871], ["C", 0.1667, 1.0, 0.3871], ["C", 0.3333, 0.3333, 0.3871], ["C", 0.5, 0.6667, 0.3871], ["C", 0.5, 0.1667, 0.3871], ["C", 0.6667, 0.5, 0.3871], ["C", 0.8333, 0.8333, 0.3871], ["C", 0.6667, 1.0, 0.3871], ["C", 0.8333, 0.3333, 0.3871], ["C", 0.0, 0.6667, 0.3871], ["C", 0.0, 0.1667, 0.3871], ["Si", 0.1667, 0.5, 0.3569], ["Si", 0.3333, 0.8333, 0.3569], ["Si", 0.1667, 1.0, 0.3569], ["Si", 0.3333, 0.3333, 0.3569], ["Si", 0.5, 0.6667, 0.3569], ["Si", 0.5, 0.1667, 0.3569], ["Si", 0.6667, 0.5, 0.3569], ["Si", 0.8333, 0.8333, 0.3569], ["Si", 0.6667, 1.0, 0.3569], ["Si", 0.8333, 0.3333, 0.3569], ["Si", 0.0, 0.6667, 0.3569], ["Si", 0.0, 0.1667, 0.3569], ["C", 0.1667, 0.6667, 0.3469], ["C", 0.3333, 0.0, 0.3469], ["C", 0.1667, 0.1667, 0.3469], ["C", 0.3333, 0.5, 0.3469], ["C", 0.5, 0.8333, 0.3469], ["C", 0.5, 0.3333, 0.3469], ["C", 0.6667, 0.6667, 0.3469], ["C", 0.8333, 0.0, 0.3469], ["C", 0.6667, 0.1667, 0.3469], ["C", 0.8333, 0.5, 0.3469], ["C", 0.0, 0.8333, 0.3469], ["C", 0.0, 0.3333, 0.3469], ["Si", 0.1667, 0.6667, 0.3167], ["Si", 0.3333, 0.0, 0.3167], ["Si", 0.1667, 0.1667, 0.3167], ["Si", 0.3333, 0.5, 0.3167], ["Si", 0.5, 0.8333, 0.3167], ["Si", 0.5, 0.3333, 0.3167], ["Si", 0.6667, 0.6667, 0.3167], ["Si", 0.8333, 0.0, 0.3167], ["Si", 0.6667, 0.1667, 0.3167], ["Si", 0.8333, 0.5, 0.3167], ["Si", 0.0, 0.8333, 0.3167], ["Si", 0.0, 0.3333, 0.3167], ["C", 1.0, 0.5, 0.3068], ["C", 0.1667, 0.8333, 0.3068], ["C", 0.0, 0.0, 0.3068], ["C", 0.1667, 0.3333, 0.3068], ["C", 0.3333, 0.6667, 0.3068], ["C", 0.3333, 0.1667, 0.3068], ["C", 0.5, 0.5, 0.3068], ["C", 0.6667, 0.8333, 0.3068], ["C", 0.5, 1.0, 0.3068], ["C", 0.6667, 0.3333, 0.3068], ["C", 0.8333, 0.6667, 0.3068], ["C", 0.8333, 0.1667, 0.3068], ["Si", 1.0, 0.5, 0.2766], ["Si", 0.1667, 0.8333, 0.2766], ["Si", 0.0, 0.0, 0.2766], ["Si", 0.1667, 0.3333, 0.2766], ["Si", 0.3333, 0.6667, 0.2766], ["Si", 0.3333, 0.1667, 0.2766], ["Si", 0.5, 0.5, 0.2766], ["Si", 0.6667, 0.8333, 0.2766], ["Si", 0.5, 1.0, 0.2766], ["Si", 0.6667, 0.3333, 0.2766], ["Si", 0.8333, 0.6667, 0.2766], ["Si", 0.8333, 0.1667, 0.2766], ["C", 0.1667, 0.6667, 0.2665], ["C", 0.3333, 0.0, 0.2665], ["C", 0.1667, 0.1667, 0.2665], ["C", 0.3333, 0.5, 0.2665], ["C", 0.5, 0.8333, 0.2665], ["C", 0.5, 0.3333, 0.2665], ["C", 0.6667, 0.6667, 0.2665], ["C", 0.8333, 0.0, 0.2665], ["C", 0.6667, 0.1667, 0.2665], ["C", 0.8333, 0.5, 0.2665], ["C", 0.0, 0.8333, 0.2665], ["C", 0.0, 0.3333, 0.2665], ["H", 0.1667, 0.6667, 0.2494], ["H", 0.3333, 0.0, 0.2494], ["H", 0.1667, 0.1667, 0.2494], ["H", 0.3333, 0.5, 0.2494], ["H", 0.5, 0.8333, 0.2494], ["H", 0.5, 0.3333, 0.2494], ["H", 0.6667, 0.6667, 0.2494], ["H", 0.8333, 0.0, 0.2494], ["H", 0.6667, 0.1667, 0.2494], ["H", 0.8333, 0.5, 0.2494], ["H", 0.0, 0.8333, 0.2494], ["H", 0.0, 0.3333, 0.2494], ["Si", 0.9995, 0.5, 0.9996], ["Si", 0.1673, 0.835, 0.9986], ["Si", 0.0016, 0.9998, 0.001], ["Si", 0.1693, 0.332, 0.9988], ["Si", 0.3296, 0.6635, 0.9982], ["Si", 0.3353, 0.168, 0.999], ["Si", 0.5009, 0.5025, 0.0003], ["Si", 0.6633, 0.8296, 0.0001], ["Si", 0.4999, 0.9985, 0.9983], ["Si", 0.6691, 0.3369, 0.0008], ["Si", 0.8349, 0.6684, 0.0001], ["Si", 0.8314, 0.1663, 0.9992], ["C", 0.166, 0.6675, 0.0095], ["C", 0.3346, 0.0007, 0.0092], ["C", 0.1692, 0.1677, 0.0102], ["C", 0.3325, 0.4996, 0.0098], ["C", 0.4969, 0.8317, 0.0097], ["C", 0.4998, 0.334, 0.0102], ["C", 0.6678, 0.6666, 0.0106], ["C", 0.832, 1.0, 0.0099], ["C", 0.6658, 0.166, 0.0097], ["C", 0.8355, 0.5021, 0.0107], ["C", 0.0014, 0.833, 0.0104], ["C", 0.0006, 0.3322, 0.0093], ["Si", 0.1668, 0.6671, 0.0395], ["Si", 0.3336, 1.0, 0.0395], ["Si", 0.1677, 0.1674, 0.0399], ["Si", 0.3329, 0.5001, 0.0397], ["Si", 0.4988, 0.8329, 0.0396], ["Si", 0.4995, 0.3332, 0.04], ["Si", 0.6669, 0.6666, 0.0402], ["Si", 0.8328, 0.0002, 0.0399], ["Si", 0.6663, 0.166, 0.0398], ["Si", 0.8341, 0.5006, 0.0402], ["Si", 0.0005, 0.8329, 0.0401], ["Si", 0.0002, 0.333, 0.0396], ["C", 0.1667, 0.5, 0.0501], ["C", 0.3333, 0.8333, 0.0501], ["C", 0.1667, 1.0, 0.0501], ["C", 0.3333, 0.3333, 0.0501], ["C", 0.5, 0.6667, 0.0501], ["C", 0.5, 0.1667, 0.0501], ["C", 0.6667, 0.5, 0.0501], ["C", 0.8333, 0.8333, 0.0501], ["C", 0.6667, 1.0, 0.0501], ["C", 0.8333, 0.3333, 0.0501], ["C", 0.0, 0.6667, 0.0501], ["C", 0.0, 0.1667, 0.0501], ["Si", 0.1667, 0.5, 0.0804], ["Si", 0.3333, 0.8333, 0.0804], ["Si", 0.1667, 1.0, 0.0804], ["Si", 0.3333, 0.3333, 0.0804], ["Si", 0.5, 0.6667, 0.0804], ["Si", 0.5, 0.1667, 0.0804], ["Si", 0.6667, 0.5, 0.0804], ["Si", 0.8333, 0.8333, 0.0804], ["Si", 0.6667, 1.0, 0.0804], ["Si", 0.8333, 0.3333, 0.0804], ["Si", 0.0, 0.6667, 0.0804], ["Si", 0.0, 0.1667, 0.0804], ["C", 0.1667, 0.6667, 0.0904], ["C", 0.3333, 0.0, 0.0904], ["C", 0.1667, 0.1667, 0.0904], ["C", 0.3333, 0.5, 0.0904], ["C", 0.5, 0.8333, 0.0904], ["C", 0.5, 0.3333, 0.0904], ["C", 0.6667, 0.6667, 0.0904], ["C", 0.8333, 0.0, 0.0904], ["C", 0.6667, 0.1667, 0.0904], ["C", 0.8333, 0.5, 0.0904], ["C", 0.0, 0.8333, 0.0904], ["C", 0.0, 0.3333, 0.0904], ["Si", 0.1667, 0.6667, 0.1205], ["Si", 0.3333, 0.0, 0.1205], ["Si", 0.1667, 0.1667, 0.1205], ["Si", 0.3333, 0.5, 0.1205], ["Si", 0.5, 0.8333, 0.1205], ["Si", 0.5, 0.3333, 0.1205], ["Si", 0.6667, 0.6667, 0.1205], ["Si", 0.8333, 0.0, 0.1205], ["Si", 0.6667, 0.1667, 0.1205], ["Si", 0.8333, 0.5, 0.1205], ["Si", 0.0, 0.8333, 0.1205], ["Si", 0.0, 0.3333, 0.1205], ["C", 1.0, 0.5, 0.1305], ["C", 0.1667, 0.8333, 0.1305], ["C", 0.0, 0.0, 0.1305], ["C", 0.1667, 0.3333, 0.1305], ["C", 0.3333, 0.6667, 0.1305], ["C", 0.3333, 0.1667, 0.1305], ["C", 0.5, 0.5, 0.1305], ["C", 0.6667, 0.8333, 0.1305], ["C", 0.5, 1.0, 0.1305], ["C", 0.6667, 0.3333, 0.1305], ["C", 0.8333, 0.6667, 0.1305], ["C", 0.8333, 0.1667, 0.1305], ["Si", 1.0, 0.5, 0.1607], ["Si", 0.1667, 0.8333, 0.1607], ["Si", 0.0, 0.0, 0.1607], ["Si", 0.1667, 0.3333, 0.1607], ["Si", 0.3333, 0.6667, 0.1607], ["Si", 0.3333, 0.1667, 0.1607], ["Si", 0.5, 0.5, 0.1607], ["Si", 0.6667, 0.8333, 0.1607], ["Si", 0.5, 1.0, 0.1607], ["Si", 0.6667, 0.3333, 0.1607], ["Si", 0.8333, 0.6667, 0.1607], ["Si", 0.8333, 0.1667, 0.1607], ["C", 0.1667, 0.6667, 0.1708], ["C", 0.3333, 0.0, 0.1708], ["C", 0.1667, 0.1667, 0.1708], ["C", 0.3333, 0.5, 0.1708], ["C", 0.5, 0.8333, 0.1708], ["C", 0.5, 0.3333, 0.1708], ["C", 0.6667, 0.6667, 0.1708], ["C", 0.8333, 0.0, 0.1708], ["C", 0.6667, 0.1667, 0.1708], ["C", 0.8333, 0.5, 0.1708], ["C", 0.0, 0.8333, 0.1708], ["C", 0.0, 0.3333, 0.1708], ["H", 0.1667, 0.6667, 0.1878], ["H", 0.3333, 0.0, 0.1878], ["H", 0.1667, 0.1667, 0.1878], ["H", 0.3333, 0.5, 0.1878], ["H", 0.5, 0.8333, 0.1878], ["H", 0.5, 0.3333, 0.1878], ["H", 0.6667, 0.6667, 0.1878], ["H", 0.8333, 0.0, 0.1878], ["H", 0.6667, 0.1667, 0.1878], ["H", 0.8333, 0.5, 0.1878], ["H", 0.0, 0.8333, 0.1878], ["H", 0.0, 0.3333, 0.1878], ["O", 0.1994, 0.3339, 0.4633], ["O", 0.661, 0.3691, 0.4635], ["Ca", 0.3035, 0.1048, 0.5314], ["Ca", 0.1816, 0.2302, 0.573], ["O", 0.6184, 0.7606, 0.5962], ["Ca", 0.5449, 0.229, 0.5736], ["O", 0.0819, 0.9911, 0.5534], ["O", 0.887, 0.6741, 0.9232], ["Ca", 0.7206, 0.8764, 0.6613], ["O", 0.8488, 0.5514, 0.5102], ["Mg", 0.6684, 0.507, 0.9602], ["O", 0.915, 0.354, 0.6938], ["Ca", 0.0001, 0.664, 0.9534], ["O", 0.9956, 0.4971, 0.9737], ["Ca", 0.3784, 0.9567, 0.4877], ["Mg", 0.2685, 0.7369, 0.5255], ["Ca", 0.7645, 0.3533, 0.6146], ["O", 0.8051, 0.5479, 0.6908], ["Ca", 0.8338, 0.9815, 0.9557], ["O", 0.0888, 0.6659, 0.5513], ["Ca", 0.8542, 0.8924, 0.5713], ["O", 0.6656, 0.4623, 0.5953], ["O", 0.8403, 0.4368, 0.6489], ["O", 0.3093, 0.6765, 0.4635], ["O", 0.178, 0.8505, 0.464], ["O", 0.5055, 0.9996, 0.9723], ["O", 0.4126, 0.0086, 0.5562], ["Ca", 0.858, 0.551, 0.5705], ["O", 0.9683, 0.0887, 0.5936], ["O", 0.1135, 0.6609, 0.678], ["O", 0.9868, 0.789, 0.5995], ["O", 0.4134, 0.3173, 0.5537], ["Ca", 0.8647, 0.1676, 0.7156], ["Ca", 0.1015, 0.6574, 0.6123], ["Ca", 0.8614, 0.2146, 0.5752], ["Ca", 0.8562, 0.8563, 0.91], ["Ca", 0.8463, 0.1159, 0.9093], ["O", 0.7334, 0.9867, 0.5523], ["O", 0.6571, 0.8206, 0.9746], ["O", 0.3056, 0.4463, 0.5907], ["Ca", 0.3789, 0.3262, 0.4847], ["O", 0.0054, 0.9978, 0.9755], ["Ca", 0.9575, 0.7715, 0.528], ["O", 0.504, 0.5204, 0.4636], ["O", 0.8542, 0.8136, 0.6428], ["Ca", 0.3808, 0.6136, 0.615], ["Ca", 0.3214, 0.7606, 0.6602], ["Ca", 0.6249, 0.0915, 0.5296], ["Mg", 0.7587, 0.3662, 0.6778], ["Ca", 0.6257, 0.4222, 0.5285], ["Ca", 0.706, 0.5769, 0.4837], ["Ca", 0.8607, 0.0632, 0.7793], ["Mg", 0.9793, 0.5548, 0.7003], ["O", 0.1823, 0.8632, 0.5111], ["Ca", 0.1858, 0.8713, 0.5704], ["Ca", 0.4637, 0.6841, 0.485], ["O", 0.1906, 0.2097, 0.5097], ["O", 0.0091, 0.063, 0.9292], ["Ca", 0.8897, 0.0107, 0.8459], ["Ca", 0.4955, 0.8142, 0.9528], ["O", 0.676, 0.3517, 0.9752], ["Ca", 0.2924, 0.4386, 0.5281], ["Ca", 0.0386, 0.4304, 0.6598], ["O", 0.0713, 0.3216, 0.5522], ["Ca", 0.1173, 0.9954, 0.486], ["Ca", 0.0547, 0.654, 0.4846], ["Ca", 0.7472, 0.6727, 0.6122], ["O", 0.4772, 0.8545, 0.5124], ["O", 0.9647, 0.4593, 0.5936], ["Ca", 0.9525, 0.4318, 0.5289], ["O", 0.7432, 0.3287, 0.5523], ["O", 0.6564, 0.1435, 0.5972], ["O", 0.1752, 0.3285, 0.9728], ["O", 0.8825, 0.1505, 0.7484], ["Ca", 0.9168, 0.6704, 0.6626], ["O", 0.5367, 0.0242, 0.4634], ["Ca", 0.4981, 0.8596, 0.5677], ["O", 0.5171, 0.5391, 0.5095], ["O", 0.8336, 0.665, 0.974], ["Ca", 0.631, 0.7682, 0.5281], ["O", 0.323, 0.1423, 0.4642], ["O", 0.6854, 0.9182, 0.9271], ["O", 0.838, 0.3024, 0.9266], ["O", 0.8811, 0.6861, 0.4627], ["O", 0.8793, 0.0569, 0.8134], ["O", 0.3222, 0.6566, 0.9726], ["O", 0.9841, 0.4691, 0.4635], ["O", 0.1626, 0.841, 0.9726], ["Ca", 0.7563, 0.4468, 0.9142], ["Ca", 0.5886, 0.936, 0.6125], ["Ca", 0.0482, 0.3403, 0.485], ["Ca", 0.5171, 0.5398, 0.572], ["O", 0.3197, 0.7667, 0.5954], ["O", 0.2033, 0.5852, 0.6379], ["O", 0.9838, 0.0032, 0.4622], ["O", 0.3357, 0.1718, 0.9729], ["O", 0.4017, 0.6489, 0.5503], ["Ca", 0.1859, 0.5389, 0.571], ["Ca", 0.1537, 0.0131, 0.9526], ["Ca", 0.006, 0.3377, 0.9538], ["O", 0.8269, 0.1674, 0.9728], ["Mg", 0.822, 0.9787, 0.4794], ["O", 0.1698, 0.5427, 0.51], ["O", 0.8636, 0.9953, 0.8806], ["O", 0.8448, 0.16, 0.4643], ["O", 0.748, 0.6693, 0.5521], ["Ca", 0.3626, 0.3507, 0.9525], ["O", 0.851, 0.2154, 0.5101], ["O", 0.8592, 0.8996, 0.5072], ["Ca", 0.6418, 0.195, 0.9517], ["O", 0.5131, 0.1929, 0.5094], ["Ca", 0.9654, 0.1089, 0.5279], ["Ca", 0.7022, 0.2276, 0.483], ["Ca", 0.0157, 0.9839, 0.6192], ["O", 0.5293, 0.821, 0.6437], ["O", 0.6632, 0.8252, 0.4643], ["O", 0.5087, 0.5069, 0.9744], ["O", 0.5739, 0.3783, 0.9356]]}, "structure_after_r2scan": {"lattice_angstrom": [[9.228, 5.328, 0.0], [-9.228, 5.328, 0.0], [0.0, 0.0, 62.672]], "sites_fractional": [["Si", 0.9977, 0.4929, 0.4377], ["Si", 0.1674, 0.834, 0.4379], ["Si", 0.9972, 0.0014, 0.4372], ["Si", 0.1742, 0.3346, 0.438], ["Si", 0.3298, 0.6713, 0.4382], ["Si", 0.33, 0.1595, 0.4381], ["Si", 0.5006, 0.502, 0.4377], ["Si", 0.6636, 0.8299, 0.4381], ["Si", 0.5063, 0.0049, 0.4377], ["Si", 0.6663, 0.3398, 0.4381], ["Si", 0.8428, 0.6712, 0.438], ["Si", 0.8345, 0.1642, 0.4382], ["C", 0.1612, 0.6635, 0.4274], ["C", 0.3347, 0.9969, 0.4272], ["C", 0.1659, 0.1647, 0.4272], ["C", 0.3343, 0.504, 0.4275], ["C", 0.4989, 0.8332, 0.4274], ["C", 0.495, 0.3306, 0.4277], ["C", 0.6693, 0.6656, 0.4277], ["C", 0.8282, 0.9963, 0.4271], ["C", 0.6701, 0.1718, 0.4277], ["C", 0.8337, 0.5001, 0.4272], ["C", 0.0026, 0.8367, 0.4271], ["C", 0.0018, 0.3284, 0.4275], ["Si", 0.1661, 0.6666, 0.3974], ["Si", 0.334, 0.9999, 0.3974], ["Si", 0.1671, 0.1668, 0.3974], ["Si", 0.3339, 0.5014, 0.3975], ["Si", 0.5003, 0.8337, 0.3975], ["Si", 0.4993, 0.333, 0.3976], ["Si", 0.6679, 0.6671, 0.3976], ["Si", 0.8326, 0.9997, 0.3973], ["Si", 0.6682, 0.1684, 0.3976], ["Si", 0.8339, 0.5005, 0.3974], ["Si", 0.0011, 0.8344, 0.3973], ["Si", 0.0008, 0.3327, 0.3975], ["C", 0.1667, 0.5, 0.3871], ["C", 0.3333, 0.8333, 0.3871], ["C", 0.1667, 1.0, 0.3871], ["C", 0.3333, 0.3333, 0.3871], ["C", 0.5, 0.6667, 0.3871], ["C", 0.5, 0.1667, 0.3871], ["C", 0.6667, 0.5, 0.3871], ["C", 0.8333, 0.8333, 0.3871], ["C", 0.6667, 1.0, 0.3871], ["C", 0.8333, 0.3333, 0.3871], ["C", 0.0, 0.6667, 0.3871], ["C", 0.0, 0.1667, 0.3871], ["Si", 0.1667, 0.5, 0.3569], ["Si", 0.3333, 0.8333, 0.3569], ["Si", 0.1667, 1.0, 0.3569], ["Si", 0.3333, 0.3333, 0.3569], ["Si", 0.5, 0.6667, 0.3569], ["Si", 0.5, 0.1667, 0.3569], ["Si", 0.6667, 0.5, 0.3569], ["Si", 0.8333, 0.8333, 0.3569], ["Si", 0.6667, 1.0, 0.3569], ["Si", 0.8333, 0.3333, 0.3569], ["Si", 0.0, 0.6667, 0.3569], ["Si", 0.0, 0.1667, 0.3569], ["C", 0.1667, 0.6667, 0.3469], ["C", 0.3333, 0.0, 0.3469], ["C", 0.1667, 0.1667, 0.3469], ["C", 0.3333, 0.5, 0.3469], ["C", 0.5, 0.8333, 0.3469], ["C", 0.5, 0.3333, 0.3469], ["C", 0.6667, 0.6667, 0.3469], ["C", 0.8333, 0.0, 0.3469], ["C", 0.6667, 0.1667, 0.3469], ["C", 0.8333, 0.5, 0.3469], ["C", 0.0, 0.8333, 0.3469], ["C", 0.0, 0.3333, 0.3469], ["Si", 0.1667, 0.6667, 0.3167], ["Si", 0.3333, 0.0, 0.3167], ["Si", 0.1667, 0.1667, 0.3167], ["Si", 0.3333, 0.5, 0.3167], ["Si", 0.5, 0.8333, 0.3167], ["Si", 0.5, 0.3333, 0.3167], ["Si", 0.6667, 0.6667, 0.3167], ["Si", 0.8333, 0.0, 0.3167], ["Si", 0.6667, 0.1667, 0.3167], ["Si", 0.8333, 0.5, 0.3167], ["Si", 0.0, 0.8333, 0.3167], ["Si", 0.0, 0.3333, 0.3167], ["C", 1.0, 0.5, 0.3068], ["C", 0.1667, 0.8333, 0.3068], ["C", 0.0, 0.0, 0.3068], ["C", 0.1667, 0.3333, 0.3068], ["C", 0.3333, 0.6667, 0.3068], ["C", 0.3333, 0.1667, 0.3068], ["C", 0.5, 0.5, 0.3068], ["C", 0.6667, 0.8333, 0.3068], ["C", 0.5, 1.0, 0.3068], ["C", 0.6667, 0.3333, 0.3068], ["C", 0.8333, 0.6667, 0.3068], ["C", 0.8333, 0.1667, 0.3068], ["Si", 1.0, 0.5, 0.2766], ["Si", 0.1667, 0.8333, 0.2766], ["Si", 0.0, 0.0, 0.2766], ["Si", 0.1667, 0.3333, 0.2766], ["Si", 0.3333, 0.6667, 0.2766], ["Si", 0.3333, 0.1667, 0.2766], ["Si", 0.5, 0.5, 0.2766], ["Si", 0.6667, 0.8333, 0.2766], ["Si", 0.5, 1.0, 0.2766], ["Si", 0.6667, 0.3333, 0.2766], ["Si", 0.8333, 0.6667, 0.2766], ["Si", 0.8333, 0.1667, 0.2766], ["C", 0.1667, 0.6667, 0.2665], ["C", 0.3333, 0.0, 0.2665], ["C", 0.1667, 0.1667, 0.2665], ["C", 0.3333, 0.5, 0.2665], ["C", 0.5, 0.8333, 0.2665], ["C", 0.5, 0.3333, 0.2665], ["C", 0.6667, 0.6667, 0.2665], ["C", 0.8333, 0.0, 0.2665], ["C", 0.6667, 0.1667, 0.2665], ["C", 0.8333, 0.5, 0.2665], ["C", 0.0, 0.8333, 0.2665], ["C", 0.0, 0.3333, 0.2665], ["H", 0.1667, 0.6667, 0.2494], ["H", 0.3333, 0.0, 0.2494], ["H", 0.1667, 0.1667, 0.2494], ["H", 0.3333, 0.5, 0.2494], ["H", 0.5, 0.8333, 0.2494], ["H", 0.5, 0.3333, 0.2494], ["H", 0.6667, 0.6667, 0.2494], ["H", 0.8333, 0.0, 0.2494], ["H", 0.6667, 0.1667, 0.2494], ["H", 0.8333, 0.5, 0.2494], ["H", 0.0, 0.8333, 0.2494], ["H", 0.0, 0.3333, 0.2494], ["Si", 0.9994, 0.5008, 0.9996], ["Si", 0.1683, 0.8364, 0.9987], ["Si", 0.0017, 0.0002, 0.0009], ["Si", 0.1688, 0.3324, 0.9989], ["Si", 0.3296, 0.6638, 0.9981], ["Si", 0.3359, 0.1691, 0.999], ["Si", 0.501, 0.5034, 0.0003], ["Si", 0.6643, 0.8304, 0.0002], ["Si", 0.5003, 0.9993, 0.9984], ["Si", 0.6688, 0.3371, 0.0008], ["Si", 0.8349, 0.669, 0.0], ["Si", 0.8316, 0.1672, 0.9993], ["C", 0.1655, 0.6675, 0.0094], ["C", 0.3343, 0.0008, 0.0092], ["C", 0.1685, 0.1671, 0.0101], ["C", 0.3317, 0.4991, 0.0097], ["C", 0.4963, 0.8311, 0.0095], ["C", 0.4993, 0.3341, 0.0102], ["C", 0.6674, 0.6666, 0.0106], ["C", 0.8318, 1.0, 0.0099], ["C", 0.6651, 0.166, 0.0097], ["C", 0.8346, 0.5018, 0.0106], ["C", 0.0009, 0.8327, 0.0103], ["C", 0.0002, 0.3325, 0.0093], ["Si", 0.1671, 0.6676, 0.0396], ["Si", 0.334, 0.0005, 0.0395], ["Si", 0.1679, 0.1677, 0.0399], ["Si", 0.3332, 0.5004, 0.0398], ["Si", 0.4992, 0.8332, 0.0396], ["Si", 0.4998, 0.3335, 0.04], ["Si", 0.6673, 0.667, 0.0402], ["Si", 0.8332, 0.0006, 0.0399], ["Si", 0.6665, 0.1664, 0.0398], ["Si", 0.8343, 0.5011, 0.0402], ["Si", 0.0007, 0.8332, 0.0401], ["Si", 0.0006, 0.3335, 0.0396], ["C", 0.1667, 0.5, 0.0501], ["C", 0.3333, 0.8333, 0.0501], ["C", 0.1667, 1.0, 0.0501], ["C", 0.3333, 0.3333, 0.0501], ["C", 0.5, 0.6667, 0.0501], ["C", 0.5, 0.1667, 0.0501], ["C", 0.6667, 0.5, 0.0501], ["C", 0.8333, 0.8333, 0.0501], ["C", 0.6667, 1.0, 0.0501], ["C", 0.8333, 0.3333, 0.0501], ["C", 0.0, 0.6667, 0.0501], ["C", 0.0, 0.1667, 0.0501], ["Si", 0.1667, 0.5, 0.0804], ["Si", 0.3333, 0.8333, 0.0804], ["Si", 0.1667, 1.0, 0.0804], ["Si", 0.3333, 0.3333, 0.0804], ["Si", 0.5, 0.6667, 0.0804], ["Si", 0.5, 0.1667, 0.0804], ["Si", 0.6667, 0.5, 0.0804], ["Si", 0.8333, 0.8333, 0.0804], ["Si", 0.6667, 1.0, 0.0804], ["Si", 0.8333, 0.3333, 0.0804], ["Si", 0.0, 0.6667, 0.0804], ["Si", 0.0, 0.1667, 0.0804], ["C", 0.1667, 0.6667, 0.0904], ["C", 0.3333, 0.0, 0.0904], ["C", 0.1667, 0.1667, 0.0904], ["C", 0.3333, 0.5, 0.0904], ["C", 0.5, 0.8333, 0.0904], ["C", 0.5, 0.3333, 0.0904], ["C", 0.6667, 0.6667, 0.0904], ["C", 0.8333, 0.0, 0.0904], ["C", 0.6667, 0.1667, 0.0904], ["C", 0.8333, 0.5, 0.0904], ["C", 0.0, 0.8333, 0.0904], ["C", 0.0, 0.3333, 0.0904], ["Si", 0.1667, 0.6667, 0.1205], ["Si", 0.3333, 0.0, 0.1205], ["Si", 0.1667, 0.1667, 0.1205], ["Si", 0.3333, 0.5, 0.1205], ["Si", 0.5, 0.8333, 0.1205], ["Si", 0.5, 0.3333, 0.1205], ["Si", 0.6667, 0.6667, 0.1205], ["Si", 0.8333, 0.0, 0.1205], ["Si", 0.6667, 0.1667, 0.1205], ["Si", 0.8333, 0.5, 0.1205], ["Si", 0.0, 0.8333, 0.1205], ["Si", 0.0, 0.3333, 0.1205], ["C", 1.0, 0.5, 0.1305], ["C", 0.1667, 0.8333, 0.1305], ["C", 0.0, 0.0, 0.1305], ["C", 0.1667, 0.3333, 0.1305], ["C", 0.3333, 0.6667, 0.1305], ["C", 0.3333, 0.1667, 0.1305], ["C", 0.5, 0.5, 0.1305], ["C", 0.6667, 0.8333, 0.1305], ["C", 0.5, 1.0, 0.1305], ["C", 0.6667, 0.3333, 0.1305], ["C", 0.8333, 0.6667, 0.1305], ["C", 0.8333, 0.1667, 0.1305], ["Si", 1.0, 0.5, 0.1607], ["Si", 0.1667, 0.8333, 0.1607], ["Si", 0.0, 0.0, 0.1607], ["Si", 0.1667, 0.3333, 0.1607], ["Si", 0.3333, 0.6667, 0.1607], ["Si", 0.3333, 0.1667, 0.1607], ["Si", 0.5, 0.5, 0.1607], ["Si", 0.6667, 0.8333, 0.1607], ["Si", 0.5, 1.0, 0.1607], ["Si", 0.6667, 0.3333, 0.1607], ["Si", 0.8333, 0.6667, 0.1607], ["Si", 0.8333, 0.1667, 0.1607], ["C", 0.1667, 0.6667, 0.1708], ["C", 0.3333, 0.0, 0.1708], ["C", 0.1667, 0.1667, 0.1708], ["C", 0.3333, 0.5, 0.1708], ["C", 0.5, 0.8333, 0.1708], ["C", 0.5, 0.3333, 0.1708], ["C", 0.6667, 0.6667, 0.1708], ["C", 0.8333, 0.0, 0.1708], ["C", 0.6667, 0.1667, 0.1708], ["C", 0.8333, 0.5, 0.1708], ["C", 0.0, 0.8333, 0.1708], ["C", 0.0, 0.3333, 0.1708], ["H", 0.1667, 0.6667, 0.1878], ["H", 0.3333, 0.0, 0.1878], ["H", 0.1667, 0.1667, 0.1878], ["H", 0.3333, 0.5, 0.1878], ["H", 0.5, 0.8333, 0.1878], ["H", 0.5, 0.3333, 0.1878], ["H", 0.6667, 0.6667, 0.1878], ["H", 0.8333, 0.0, 0.1878], ["H", 0.6667, 0.1667, 0.1878], ["H", 0.8333, 0.5, 0.1878], ["H", 0.0, 0.8333, 0.1878], ["H", 0.0, 0.3333, 0.1878], ["O", 0.1935, 0.3353, 0.4636], ["O", 0.6617, 0.3567, 0.4638], ["Ca", 0.2898, 0.0722, 0.531], ["Ca", 0.1619, 0.1957, 0.573], ["O", 0.5878, 0.722, 0.5979], ["Ca", 0.5258, 0.1937, 0.5738], ["O", 0.0617, 0.9557, 0.5533], ["O", 0.8964, 0.6755, 0.9225], ["Ca", 0.7009, 0.851, 0.6616], ["O", 0.8315, 0.5216, 0.5108], ["Mg", 0.6667, 0.506, 0.9606], ["O", 0.8761, 0.3333, 0.6944], ["Ca", 0.0017, 0.6669, 0.9539], ["O", 0.9938, 0.4979, 0.9737], ["Ca", 0.3589, 0.8927, 0.4859], ["Mg", 0.2473, 0.7029, 0.5256], ["Ca", 0.7434, 0.3201, 0.6152], ["O", 0.7787, 0.5378, 0.6903], ["Ca", 0.8339, 0.9842, 0.9559], ["O", 0.0686, 0.6319, 0.5518], ["Ca", 0.8375, 0.8594, 0.5713], ["O", 0.6447, 0.4283, 0.5962], ["O", 0.8215, 0.4266, 0.6491], ["O", 0.321, 0.6863, 0.4638], ["O", 0.1665, 0.8345, 0.4639], ["O", 0.5053, 0.9983, 0.9723], ["O", 0.3937, 0.9723, 0.5566], ["Ca", 0.8373, 0.5174, 0.5711], ["O", 0.9523, 0.0558, 0.5937], ["O", 0.0898, 0.6373, 0.6798], ["O", 0.9633, 0.7538, 0.5998], ["O", 0.3946, 0.2837, 0.5545], ["Ca", 0.8239, 0.1552, 0.7174], ["Ca", 0.077, 0.6242, 0.6127], ["Ca", 0.8395, 0.1781, 0.5758], ["Ca", 0.854, 0.8522, 0.9111], ["Ca", 0.8444, 0.1119, 0.9096], ["O", 0.7139, 0.9518, 0.5532], ["O", 0.6586, 0.8215, 0.9746], ["O", 0.2808, 0.4094, 0.5918], ["Ca", 0.3584, 0.3118, 0.4844], ["O", 0.0043, 0.9972, 0.9754], ["Ca", 0.9408, 0.7437, 0.5283], ["O", 0.5007, 0.5068, 0.4636], ["O", 0.8324, 0.7905, 0.6429], ["Ca", 0.3515, 0.5752, 0.6158], ["Ca", 0.2999, 0.7388, 0.6618], ["Ca", 0.6069, 0.0558, 0.5297], ["Mg", 0.7281, 0.3538, 0.6772], ["Ca", 0.6067, 0.3903, 0.5292], ["Ca", 0.6933, 0.548, 0.4842], ["Ca", 0.8485, 0.1037, 0.7828], ["Mg", 0.9456, 0.5353, 0.7012], ["O", 0.1674, 0.8323, 0.5109], ["Ca", 0.1673, 0.8377, 0.5705], ["Ca", 0.4631, 0.6608, 0.4846], ["O", 0.1768, 0.1802, 0.5101], ["O", 0.0068, 0.0616, 0.9289], ["Ca", 0.8603, 0.0001, 0.8475], ["Ca", 0.4956, 0.813, 0.9535], ["O", 0.6744, 0.3504, 0.9751], ["Ca", 0.2737, 0.408, 0.5284], ["Ca", 0.0139, 0.4151, 0.6616], ["O", 0.0511, 0.2874, 0.5526], ["Ca", 0.1159, 0.9792, 0.4854], ["Ca", 0.0287, 0.6373, 0.485], ["Ca", 0.7229, 0.6388, 0.613], ["O", 0.4597, 0.8164, 0.5131], ["O", 0.9441, 0.4255, 0.5944], ["Ca", 0.9316, 0.3979, 0.5293], ["O", 0.726, 0.2955, 0.5532], ["O", 0.6344, 0.1077, 0.5984], ["O", 0.1723, 0.327, 0.9728], ["O", 0.845, 0.1489, 0.7498], ["Ca", 0.9034, 0.6589, 0.6628], ["O", 0.522, 0.0185, 0.4633], ["Ca", 0.4789, 0.8231, 0.568], ["O", 0.501, 0.5093, 0.5099], ["O", 0.8332, 0.6651, 0.9739], ["Ca", 0.614, 0.7344, 0.5288], ["O", 0.3131, 0.1355, 0.4637], ["O", 0.6833, 0.9159, 0.9272], ["O", 0.8367, 0.2999, 0.9264], ["O", 0.8673, 0.6789, 0.4636], ["O", 0.8536, 0.0565, 0.8153], ["O", 0.3201, 0.6546, 0.9725], ["O", 0.9883, 0.4686, 0.4632], ["O", 0.1645, 0.8435, 0.9726], ["Ca", 0.7599, 0.4487, 0.9148], ["Ca", 0.544, 0.8951, 0.6132], ["Ca", 0.029, 0.3229, 0.4845], ["Ca", 0.494, 0.5038, 0.573], ["O", 0.2971, 0.7333, 0.5965], ["O", 0.1809, 0.5635, 0.6397], ["O", 0.9813, 0.0018, 0.4629], ["O", 0.3368, 0.174, 0.9728], ["O", 0.3817, 0.6113, 0.5514], ["Ca", 0.1636, 0.5031, 0.5715], ["Ca", 0.1555, 0.0153, 0.953], ["Ca", 0.0046, 0.3395, 0.9541], ["O", 0.8261, 0.168, 0.9729], ["Mg", 0.8146, 0.9663, 0.4801], ["O", 0.1486, 0.5099, 0.5107], ["O", 0.8538, 0.9835, 0.8811], ["O", 0.8336, 0.152, 0.4643], ["O", 0.7285, 0.6358, 0.5529], ["Ca", 0.3608, 0.3538, 0.9529], ["O", 0.8321, 0.1804, 0.5101], ["O", 0.8388, 0.8686, 0.5078], ["Ca", 0.6419, 0.1928, 0.9524], ["O", 0.504, 0.1678, 0.5112], ["Ca", 0.9501, 0.079, 0.5279], ["Ca", 0.677, 0.2013, 0.4839], ["Ca", 0.9955, 0.9491, 0.6186], ["O", 0.5063, 0.7969, 0.6459], ["O", 0.6549, 0.8203, 0.4642], ["O", 0.5077, 0.5078, 0.9744], ["O", 0.5746, 0.3856, 0.9351]]}, "definitions": "The barrier for holes is the channel's valence edge less the insulator's, and that for electrons is the insulator's conduction edge less the channel's. By our own rule, the glass's valence edge passes over one filled level for every 20 anions, which in oxides usually puts it 0.2 to 0.7 eV under the highest, and with nitrogen can put it further. Its conduction edge passes over up to as many empty levels that are spread over fewer than ten atoms.", "notes_on_the_results": {"why_null": "Most of this design's stacks have no gap, so charge can cross their interfaces and pin the line-up. The mean barriers are left null, as are those of each stack with no gap."}, "run_times": ["r²SCAN and HSE06 on the channel's crystal (8 atoms): 8 s on 16 vCPUs (Intel Xeon).", "melt, quench and vibrations of the glass with PET-MAD, 6 runs (114 atoms): 2,491 to 3,576 s each on 4 vCPUs (AMD EPYC).", "r²SCAN relaxation of the glass in the DFT code, 6 runs (114 atoms): 143 to 1,750 s each on 16 vCPUs (AMD EPYC, Intel Xeon).", "levels of the glass in the DFT code, once with HSE06 and twice with dielectric-dependent PBE0, 6 runs (114 atoms): 460 to 734 s each on 16 vCPUs (AMD EPYC, Intel Xeon).", "melt and quench of the insulator on the channel with PET-MAD, 10 runs (286 atoms): 1,322 to 2,205 s each on 16 vCPUs (AMD EPYC).", "r²SCAN relaxation of the stack in the DFT code, 10 runs (382 atoms): 250 to 1,157 s each on 16 vCPUs (AMD EPYC, Intel Xeon)."]}